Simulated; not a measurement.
{"formula": "SrCaGe", "space_group": "Pnma", "property": "Seebeck coefficient against doping and temperature", "of": {"carriers": "electrons"}, "method": {"name": "Boltzmann equation at a constant relaxation time, on r²SCAN's bands with spin–orbit coupling", "program": "The DFT code and BoltzTraP2 26.3.1", "known_error": "In our tests on 18 doped crystals with gaps under 1 eV in r²SCAN, it missed 76 measured coefficients by 24 μV/K in the median, and nine in ten by under 100. Our checks add no k-points between the lines that a note describes, so a value can occasionally be off by several times what they show, above all where many bands cross near an edge, as in a supercell."}, "notes": ["Each mass is that of one parabolic band with as many electrons and the same conductivity or Seebeck coefficient. Those are of the electrons alone, and count the undoped crystal's own among them.", "The values without an axis are for grains of all orientations side by side.", "While one sign of carrier conducts, the coefficient depends on how the relaxation time changes with energy, and not on its length. The second set of values has scattering in proportion to the density of states, which in doped crystals missed measurements by more, nearly always falling short, and sometimes had the wrong sign.", "Doping only moves the Fermi level in the static crystal's bands, which is crude at 10²¹ per cm³. Phonon drag and polarons are left out, and whether the crystal can be so doped or so heated isn't calculated."], "caution": "Some of these results are doubtful; see the notes after them.", "structure": {"cell": {"a": 8.123, "b": 4.95, "c": 9.11}, "sites": [["Sr", "4c", 0.0216, 0.25, 0.1789], ["Ca", "4c", 0.1474, 0.25, 0.5748], ["Ge", "4c", 0.2681, 0.25, 0.8953]], "relaxed_in": "r²SCAN", "starting_structure": "a measured one from the Crystallography Open Database"}, "values": {"net_doping_per_cm3": [1e+18, 1e+19, 1e+20, 1e+21], "seebeck_coefficient_microvolt_per_K": {"300 K": [-369, -181, -54, -44], "600 K": [-462, -270, -118, -81], "900 K": [-352, -345, -188, -110]}, "seebeck_coefficient_with_scattering_by_density_of_states_microvolt_per_K": {"300 K": [-325, -140, -20, 18], "600 K": [-405, -212, -45, 40], "900 K": [-392, -263, -84, 36]}, "seebeck_coefficient_by_axis_microvolt_per_K": {"a": {"300 K": [-382, -192, -57, -69], "600 K": [-472, -285, -135, -112], "900 K": [-157, -362, -221, -141]}, "b": {"300 K": [-366, -178, -52, -40], "600 K": [-458, -265, -110, -71], "900 K": [-378, -334, -173, -94]}, "c": {"300 K": [-371, -184, -59, -36], "600 K": [-473, -282, -137, -80], "900 K": [-464, -370, -212, -119]}}, "conductivity_over_relaxation_time_1e18_per_ohm_m_s": {"300 K": [0.098, 0.96, 7.8, 38], "600 K": [0.087, 0.85, 7.0, 36], "900 K": [0.15, 0.7, 5.8, 33]}, "conductivity_over_relaxation_time_by_axis_1e18_per_ohm_m_s": {"a": {"300 K": [0.034, 0.35, 3.2, 22], "600 K": [0.033, 0.33, 3.0, 22], "900 K": [0.081, 0.3, 2.7, 21]}, "b": {"300 K": [0.21, 2.1, 16, 64], "600 K": [0.18, 1.8, 14, 61], "900 K": [0.3, 1.4, 11, 55]}, "c": {"300 K": [0.047, 0.46, 4.0, 28], "600 K": [0.043, 0.42, 3.8, 25], "900 K": [0.075, 0.38, 3.4, 23]}}, "undoped_seebeck_coefficient_microvolt_per_K": {"600 K": -331, "900 K": -267}, "undoped_seebeck_coefficient_with_scattering_by_density_of_states_microvolt_per_K": {"600 K": -616, "900 K": -411}, "undoped_seebeck_coefficient_by_axis_microvolt_per_K": {"a": {"600 K": 177, "900 K": 20}, "b": {"600 K": -448, "900 K": -318}, "c": {"600 K": -608, "900 K": -449}}, "undoped_conductivity_over_relaxation_time_1e18_per_ohm_m_s": {"600 K": 0.0062, "900 K": 0.12}, "undoped_conductivity_over_relaxation_time_by_axis_1e18_per_ohm_m_s": {"a": {"600 K": 0.0042, "900 K": 0.074}, "b": {"600 K": 0.012, "900 K": 0.23}, "c": {"600 K": 0.0026, "900 K": 0.054}}, "undoped_carriers_of_each_sign_per_cm3": {"600 K": 5.5e+16, "900 K": 1.3e+18}, "fermi_level_above_the_conduction_band_bottom_eV": {"300 K": [-0.05, 0.03, 0.18, 0.43], "600 K": [-0.15, -0.03, 0.16, 0.41], "900 K": [-0.24, -0.11, 0.1, 0.38]}, "conductivity_mass_in_electron_masses": {"300 K": [0.29, 0.29, 0.36, 0.74], "600 K": [0.33, 0.33, 0.4, 0.78], "900 K": [0.4, 0.41, 0.48, 0.86]}, "seebeck_mass_in_electron_masses": {"300 K": [0.38, 0.38, 0.39, 1.5], "600 K": [0.4, 0.4, 0.48, 1.4], "900 K": [0.5, 0.51, 0.62, 1.3]}, "highest_power_factor_over_relaxation_time_1e10_W_per_m_K2_s": {"300 K": 7.5, "600 K": 24, "900 K": 40}, "doping_at_that_power_factor_per_cm3": {"300 K": 1e+21, "600 K": 1e+21, "900 K": 1e+21}, "seebeck_coefficient_at_that_power_factor_microvolt_per_K": {"300 K": -44, "600 K": -81, "900 K": -110}, "with_a_coefficient_of_at_least_100_microvolt_per_K": {"highest_power_factor_over_relaxation_time_1e10_W_per_m_K2_s": {"300 K": 3.2, "600 K": 12}, "doping_at_that_power_factor_per_cm3": {"300 K": 2e+19, "600 K": 2e+20}, "seebeck_coefficient_at_that_power_factor_microvolt_per_K": {"300 K": -142, "600 K": -100}}, "gap_of_these_bands_eV": 0.73}, "ground_state": {"method": "r²SCAN", "program": "dft", "energy_above_hull_meV_per_atom": 0, "magnetic_order": "none"}, "notes_on_the_results": {"notes": ["The undoped crystal's own electrons and holes change the coefficient by 10 μV/K or more up to 10¹⁸ per cm³ at 900 K, and the second set's often at heavier doping and lower temperature too. Those values hang on the gap, and on giving electrons and holes the same relaxation time. r²SCAN usually makes a gap too narrow.", "The bands have a gap of 0.73 eV, against a gap of 0.74 eV without spin–orbit coupling.", "Within 0.3 eV of their bottom, the conduction bands have minima at Γ (one valley) and at the zone-boundary point k = (0, 0.5, 0.5) (one valley, 0.29 eV higher). Here k is in the reciprocal axes of the conventional cell. Valleys with a barrier of under 15 meV between them count as one. Where two bands cross, the interpolation can make the crossing look like a valley.", "The sums count the calculated bands' states within 1.2 eV of the band edges, with BoltzTraP2's limit on the Fermi function's argument (fd._FD_XMAX) set to 60. For the second set, our script finds the mean squared velocity at each energy in bins of 0.005 meV, on up to eight randomly shifted k-meshes.", "BoltzTraP2 interpolated the bands from 630 k-points that symmetry leaves distinct, and misses further points near the edges by about 1 meV. The crystal's lattice planes lie up to 9.1 Å apart, so each k-point near a band edge was put on a line of 12 across the zone, at right angles to those planes. As a check, the sums were repeated with lines of half as many, and with a Fourier series that is smoother from one line to the next, each time with other random shifts. That changes the given tables of Seebeck coefficients and conductivities by 4% or less, with a coefficient's size taken as at least 86 μV/K and at most 500.", "The undoped values hang on the gap, and the coefficient above all on the assumption that electrons and holes have the same relaxation time. At 600 K they hold only for a perfect crystal, since a real one's defects can outnumber so few carriers. At 300 K so few carriers cross the gap that they aren't given.", "The highest power factor is sought among the dopings of 10¹⁷ to 10²¹ per cm³ that give the coefficient the carriers' own sign, and leave the Fermi level within 0.5 eV of the gap. At 300, 600 and 900 K it is still rising at one of those limits. At 300 and 600 K its coefficient is under 100 μV/K in size, so the carriers' own conduction of heat would leave a poor thermoelectric.", "The remaining notes are on the crystal's structure and ground state.", "At its size, the gap in r²SCAN is typically 20 to 40% too narrow, by our tests, and can be under half the real one."]}, "run_times": {"this_property": ["r²SCAN+SOC single point with band energies, 4 runs (12 atoms, 54 k-points): from 21 s (bands at 28 k-points) to 47 s (bands at 106 k-points) on 16 vCPUs (AMD EPYC), summing to 2.6 min.", "r²SCAN+SOC single point with band energies, 2 runs (12 atoms, 54 k-points): 3.0 min (bands at 181 k-points) and 3.0 min (bands at 182 k-points) on 16 vCPUs (Intel Xeon).", "BoltzTraP2, band interpolation and Boltzmann transport, 3 runs (12 atoms, 17 bands): from 22 s (630 irreducible k-points) to 31 s (519 irreducible k-points) on 4 vCPUs (AMD EPYC), summing to 77 s.", "BoltzTraP2, band interpolation and search for valleys (12 atoms, 17 bands, 273 irreducible k-points): 6 s on 4 vCPUs (AMD EPYC).", "Together these used 2.4 vCPU-hours."]}}